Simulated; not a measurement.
{"formula": "In2Ta3Te6", "space_group": "R32", "property": "electric field gradients and quadrupole couplings", "method": {"name": "r²SCAN+rVV10", "program": "dft", "known_error": "In our tests on 74 crystals, 83 quadrupole couplings of various elements lay typically 10% from the measured ones, and within 25% four times in five, though small ones can be far off."}, "notes": ["The gradients are for atoms at rest. Vzz is the tensor's principal value of largest size. A coupling is the size of eQVzz/h, for the isotope's tabulated quadrupole moment Q (Stone, IAEA, INDC(NDS)-0833, 2021). A site's number counts its element's sites in the structure's order.", "Spin–orbit coupling is left out, which can move the gradients at and beside In, Ta and Te. In our tests it moved some heavy elements' by next to nothing, and Bi's in Bi₂Se₃ by over half."], "caution": "Some of these results are doubtful; see the notes after them.", "values": {"sites": {"In": {"Vzz_1e21_V_per_m2": -0.76, "asymmetry": 0.0, "Vzz_axis": "along c", "isotope": "115In", "quadrupole_coupling_size_MHz": 14.2, "highest_NQR_line_MHz": 2.36}, "Ta1": {"Vzz_1e21_V_per_m2": -14.4, "asymmetry": 0.0, "isotope": "181Ta", "quadrupole_coupling_size_MHz": 1106, "highest_NQR_line_MHz": 237}, "Ta2": {"Vzz_1e21_V_per_m2": -11.7, "asymmetry": 0.0, "isotope": "181Ta", "quadrupole_coupling_size_MHz": 898, "highest_NQR_line_MHz": 193}, "Te": {"Vzz_1e21_V_per_m2": -5.13, "asymmetry": 0.58}}}, "structure": {"cell": {"a": 6.435, "c": 25.932}, "sites": [["In", "6c", 0, 0, 0.1665], ["Ta", "3a", 0, 0, 0], ["Ta", "6c", 0, 0, 0.3331], ["Te", "18f", -0.0002, 0.3312, 0.4022]], "relaxed_in": "r²SCAN+rVV10", "starting_structure": "a guess, made by putting other elements into another crystal's structure, and relaxing or resizing it with learned potentials"}, "ground_state": {"method": "r²SCAN+rVV10", "program": "dft", "energy_above_hull_meV_per_atom": 94, "magnetic_order": "none"}, "notes_on_the_results": {"notes": ["At In, a coarser mesh of k-points changes the gradient by 5%.", "By Löwdin's projections, In's p orbital along the axis of Vzz holds 0.43 electrons, and the two across it 0.41 each on average. These counts move charge from anions to cations, so they compare only between sites with like neighbours, and to about 0.03 electron. In our tests an imbalance of under 0.2 electron followed the gradient poorly.", "At Ta1, Ta2 and Te, a coarser mesh of k-points may change the gradient by up to a quarter, or by 0.04 × 10²¹ V/m² where it is small."]}, "run_times": {"this_property": ["r²SCAN+rVV10 single point with electric field gradients, 2 runs (11 atoms): 20 s (320 k-points) and 27 s (700 k-points) on 16 vCPUs (Intel Xeon).", "r²SCAN+rVV10 single point (11 atoms, 320 k-points): 11 s on 16 vCPUs (AMD EPYC).", "Together these used 15 vCPU-minutes."]}}